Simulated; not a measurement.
{"series": "Crystals of M2(NEt2)2(tBu)Cl3 (NEt2 is CC[N-]CC; tBu is C[C-](C)C)", "what_changes": "the metal M, or the crystal's form", "about": "These values are gathered from the members' own records, and the series may have further members that aren't given here. A pair of members is compared in the methods that have both. The methods disagree on it if two put it in opposite orders, each by more than any stated margin, and it's otherwise too close to tell if one is within that margin. Signs are counted likewise. A percentage is null where the mean size is within the margin. Agreement between methods doesn't show that they're right.", "quantities": [{"quantity": "the static energy of sublimation, in kJ/mol", "methods_and_checks": ["Plane-wave PAW DFT in VASP 6.6.1, at 520 eV, without spin–orbit coupling. rev-vdW-DF2 relaxed the crystal, with its cell and in its starting symmetry unless a mode at Γ proved clearly unstable, and the free molecule. r²SCAN-D4, r²SCAN+rVV10 and, in all but the dearest crystals, PBE0-D4 are single points on those structures. The compound is taken to stay this crystal and to evaporate whole: melting, other crystal forms, the loss of a ligand and decomposition weren't calculated, so a value doesn't show that it can be sublimed. In a check against measurements, rev-vdW-DF2 met our marks for enthalpies and temperatures, but missed our mark for changes between like compounds. They're mostly halides, carbonyls, cyclopentadienyls and β-diketonates, with no amide or alkoxide. Some vibrations, single points and gases' shapes were redone after its first scores. On 69 measured crystals the enthalpy's mean error was 13% in rev-vdW-DF2, 13% in r²SCAN-D4, 19% in r²SCAN+rVV10 and 11% in PBE0-D4, with biases of +8%, +3%, +17% and +3%. Part of that is the measurements', as two of one compound differ by 13% on average, in the 39 that have several. In rev-vdW-DF2 the change between 92 like pairs was off by 14 kJ/mol (81% of its mean size), with the right sign in 40 of the 53 changes of 10 kJ/mol or more. On 29, the kelvins at which a measured pressure is reached were off by 8%, 12%, 8% and 12%, in that order of methods, and the pressures by a mean 1.0, 1.6, 1.0 and 1.7 powers of ten. For the 16 metal-organics, hypothetical packings included, log10 of the calculated pressure over the measured one averaged +1.2, +1.9, +0.1 and +2.4, and 9 M(acac)3's entropies of sublimation were 12 to 20% too high, which r²SCAN+rVV10's high enthalpies offset. Hypothetical packings were off by 24% in 25 enthalpies and 15% in 6 temperatures, in rev-vdW-DF2. The worst temperature, ZrBr4's, was off by -44%."], "members": [{"member": "Al2(NEt2)2(tBu)Cl3 in P2_1/c, hypothetical, packed as its analogue in COD 4318028", "rev-vdW-DF2": 128.5, "r²SCAN-D4": 110.8, "r²SCAN+rVV10": 128.3, "PBE0-D4": 107.0}, {"member": "Ga2(NEt2)2(tBu)Cl3 in P2_1/c, COD 4318028", "rev-vdW-DF2": 129.7, "r²SCAN-D4": 117.7, "r²SCAN+rVV10": 132.7, "PBE0-D4": 115.2}], "agreement": {"margin": 2.0, "all methods": {"on_each_member's_sign": {"agree": 2, "disagree": 0}, "on_each_pair's_order": {"agree": 0, "disagree": 0, "too_close_to_tell": 1}}, "r²SCAN-D4 against rev-vdW-DF2": {"on_each_member's_sign": {"agree": 2, "disagree": 0}, "on_each_pair's_order": {"agree": 0, "disagree": 0, "too_close_to_tell": 1}, "mean_difference": -14.8, "mean_absolute_difference_as_percent_of_the_mean_size": 11.5, "mean_absolute_difference_in_changes_between_members_as_percent_of_their_mean_size": null}, "r²SCAN+rVV10 against rev-vdW-DF2": {"on_each_member's_sign": {"agree": 2, "disagree": 0}, "on_each_pair's_order": {"agree": 0, "disagree": 0, "too_close_to_tell": 1}, "mean_difference": 1.4, "mean_absolute_difference_as_percent_of_the_mean_size": 1.2, "mean_absolute_difference_in_changes_between_members_as_percent_of_their_mean_size": null}, "PBE0-D4 against rev-vdW-DF2": {"on_each_member's_sign": {"agree": 2, "disagree": 0}, "on_each_pair's_order": {"agree": 0, "disagree": 0, "too_close_to_tell": 1}, "mean_difference": -18.0, "mean_absolute_difference_as_percent_of_the_mean_size": 13.9, "mean_absolute_difference_in_changes_between_members_as_percent_of_their_mean_size": null}}}]}